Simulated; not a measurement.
{"formula": "Ba2PtIn", "space_group": "Amm2", "property": "plasma frequency and Fermi velocity", "method": {"name": "r²SCAN", "program": "The DFT code and BoltzTraP2 26.3.1", "known_error": "In our tests on 28 metals, its plasma frequencies missed the measured ones by 13% in the median and were mostly too high, most of all in the magnets Fe and FeSn, at 1.7 and 2.6 times the measured."}, "notes": ["BoltzTraP2 interpolated the bands from 622 irreducible k-points. The sums over the Fermi surface are at 300 K, without spin–orbit coupling. The plasma frequency is Drude's, unscreened. All electrons are taken to have one mean free path λ, which isn't calculated. Correlations that make electrons heavier are left out."], "values": {"plasma_frequency_eV": 3.06, "rms_fermi_velocity_1e5_m_per_s": 3.78, "resistivity_times_mean_free_path_1e-16_ohm_m2": 22.1, "lowest_plasma_frequency_eV": 1.68, "highest_plasma_frequency_eV": 3.82, "resistivity_times_mean_free_path_along_best_axis_1e-16_ohm_m2": 15.9, "resistivity_times_mean_free_path_along_worst_axis_1e-16_ohm_m2": 60.8}, "structure": {"cell": {"a": 4.568, "b": 5.207, "c": 11.865}, "sites": [["Ba", "2a", 0, 0, 0], ["Ba", "2b", 0.5, 0, 0.295], ["Pt", "2a", 0, 0, 0.7245], ["In", "2b", 0.5, 0, 0.6014]], "relaxed_in": "r²SCAN", "starting_structure": "a calculated one from the Alexandria database"}, "ground_state": {"method": "r²SCAN", "program": "dft", "energy_above_hull_meV_per_atom": 90, "magnetic_order": "none"}, "notes_on_the_results": {"notes": ["The plasma frequency is 3.82 eV along a, 3.28 along b and 1.68 along c, with a root mean square of 3.06. On their own k-mesh, these sums have 0.89 states per eV and atom at the Fermi level.", "The resistivity times λ is 15.9 × 10⁻¹⁶ Ω m² along a, 17.8 along b and 60.8 along c, with a harmonic mean of 22.1."]}, "run_times": {"this_property": ["r²SCAN single point with band energies, 4 runs (4 atoms, 336 k-points): from 23 s (bands at 268 k-points) to 32 s (bands at 320 k-points) on 4 vCPUs (Intel Xeon), summing to 1.8 min.", "r²SCAN single point with band energies (4 atoms, 336 k-points, bands at 622 k-points): 17 s on 16 vCPUs (Intel Xeon).", "BoltzTraP2, band interpolation and Boltzmann transport, 3 runs (4 atoms, 4 bands): from 2 s (99 irreducible k-points) to 4 s (622 irreducible k-points) on 4 vCPUs (AMD EPYC), summing to 8 s.", "Together these used 12 vCPU-minutes."]}}